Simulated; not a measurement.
{"formula": "FeOF", "space_group": "P2_1", "property": "electric field gradients and quadrupole couplings", "method": {"name": "r²SCAN+U (U = 2.5 eV on Fe)", "program": "dft", "known_error": "In our tests on 74 crystals, none a known magnet or with a U, 83 quadrupole couplings lay typically 10% from the measured ones, but small ones can be far off, and in four salts with nearly degenerate d orbitals Fe's Mössbauer splittings were mostly 1.6 to 3 times too large."}, "notes": ["The gradients are for atoms at rest. Vzz is the tensor's principal value of largest size. A coupling is the size of eQVzz/h, for the isotope's tabulated quadrupole moment Q (Stone, IAEA, INDC(NDS)-0833, 2021). A site's number counts its element's sites in the structure's order.", "The gradients are those of the magnetic state, whose order, uneven filling of the orbitals or slight distortion can give a site a gradient or an asymmetry that the structure's symmetry forbids. Where it makes a site's atoms differ, the largest is given. An NQR line leaves out the hyperfine field of that order, which would split it.", "The remaining notes are on the crystal's structure and ground state.", "In our tests on oxides, the gap in r²SCAN with a U missed measured ones by 0.5 eV on average, and was about as often too wide as too narrow.", "r²SCAN+U can choose the wrong magnetic order, or give one to a crystal that really has none."], "caution": "The crystal's structure or ground state is in some doubt; see the notes after the results.", "structure": {"cell": {"a": 4.685, "b": 4.719, "c": 9.019, "beta": 90.09}, "sites": [["Fe", "2a", 0.1995, 0, 0.0842], ["Fe", "2a", 0.2167, 0.0172, 0.7492], ["Fe", "2a", 0.2908, 0.9443, 0.4166], ["O", "2a", 0.055, 0.8064, 0.914], ["O", "2a", 0.0626, 0.7991, 0.2533], ["O", "2a", 0.4363, 0.1589, 0.5831], ["F", "2a", 0.042, 0.7768, 0.5828], ["F", "2a", 0.4466, 0.1992, 0.9184], ["F", "2a", 0.4606, 0.1816, 0.2485]], "relaxed_in": "r²SCAN+U (U = 2.5 eV on Fe)", "starting_structure": "a calculated one from the Materials Project"}, "values": {"sites": {"Fe1": {"Vzz_1e21_V_per_m2": 5.71, "asymmetry": 0.14}, "Fe2": {"Vzz_1e21_V_per_m2": 9.76, "asymmetry": 0.68}, "Fe3": {"Vzz_1e21_V_per_m2": 9.74, "asymmetry": 0.62}, "O1": {"Vzz_1e21_V_per_m2": -5.6, "asymmetry": 0.48, "Vzz_axis": "at 89° to its shortest bond (to Fe)", "isotope": "17O", "quadrupole_coupling_size_MHz": 3.47, "highest_NQR_line_MHz": 0.999}, "O2": {"Vzz_1e21_V_per_m2": -5.83, "asymmetry": 0.39, "Vzz_axis": "at 89° to its shortest bond (to Fe)", "isotope": "17O", "quadrupole_coupling_size_MHz": 3.61, "highest_NQR_line_MHz": 1.05}, "O3": {"Vzz_1e21_V_per_m2": -5.84, "asymmetry": 0.39, "Vzz_axis": "at 89° to its shortest bond (to Fe)", "isotope": "17O", "quadrupole_coupling_size_MHz": 3.61, "highest_NQR_line_MHz": 1.05}, "F1": {"Vzz_1e21_V_per_m2": -7.92, "asymmetry": 0.3}, "F2": {"Vzz_1e21_V_per_m2": -7.99, "asymmetry": 0.46}, "F3": {"Vzz_1e21_V_per_m2": -8.05, "asymmetry": 0.39}}}, "ground_state": {"method": "r²SCAN+U", "program": "dft", "energy_above_hull_meV_per_atom": 19, "magnetic_order": "antiferromagnetic"}, "notes_on_the_results": {"notes": ["By Löwdin's projections, O1's p orbital along the axis of Vzz holds 1.81 electrons, and the two across it 1.69 each on average; O2's p orbital along the axis of Vzz holds 1.81 electrons, and the two across it 1.69 each on average; O3's p orbital along the axis of Vzz holds 1.81 electrons, and the two across it 1.69 each on average. These counts move charge from anions to cations, so they compare only between sites with like neighbours, and to about 0.03 electron. In our tests an imbalance of under 0.2 electron followed the gradient poorly.", "The remaining notes are on the crystal's structure and ground state.", "Another structure of this formula, one from the Materials Project in space group P4_2/m, lies 17 meV per atom below the crystal."]}, "run_times": {"this_property": ["r²SCAN+U single point with electric field gradients (18 atoms, 196 k-points, spin-polarised): 87 s on 16 vCPUs (Intel Xeon).", "r²SCAN+U single point (18 atoms, 196 k-points, spin-polarised): 1.8 min on 16 vCPUs (Intel Xeon).", "Together these used 51 vCPU-minutes."]}}